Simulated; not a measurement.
{"formula": "Ni3Ir", "space_group": "Imm2", "property": "Bader charges", "method": {"name": "r²SCAN, with Bader's analysis of the density", "program": "our DFT code", "known_error": "In our tests on over 100 crystals, our DFT code's and VASP's mean charges of an element differed by 0.01 e in the median, and by about 0.3 e at most, in perchlorates, where our DFT code's match a calculation with all the electrons."}, "notes": ["A Bader charge is not an oxidation state: in a salt it's usually smaller, and in an alloy it also counts how the atoms share the space.", "Our own script averages the atoms' charges, and gives any maximum of the density on a bond between two like atoms of a non-metal or metalloid to those atoms.", "Electrons between the atoms, as in an electride, count as an atom's unless the density has a maximum there.", "The values leave out spin–orbit coupling.", "The remaining notes are on the crystal's structure and ground state.", "r²SCAN can give a metal moments that are too large, or that the real one lacks, and can choose the wrong order."], "structure": {"cell": {"a": 2.59, "b": 8.237, "c": 4.368}, "sites": [["Ni", "2a", 0, 0, 0], ["Ni", "4d", 0, 0.2517, 0.3409], ["Ir", "2b", 0, 0.5, 0.9973]], "relaxed_in": "r²SCAN", "starting_structure": "a calculated one from the Alexandria database"}, "values": {"mean_charges_e": {"Ni": 0.15, "Ir": -0.46}, "mean_basin_volumes_Å3": {"Ni": 10.3, "Ir": 15.6}}, "ground_state": {"method": "r²SCAN", "program": "our DFT code", "energy_above_hull_meV_per_atom": 48, "magnetic_order": "ferromagnetic"}, "notes_on_the_results": {"notes": ["The remaining notes are on the crystal's structure and ground state.", "Another structure of this formula, one from Alexandria in space group Pnma, lies 34 meV per atom below the crystal."]}, "run_times": {"this_property": ["Our DFT code, r²SCAN single point with Bader charges (4 atoms, 5,184 k-points, spin-polarised): 86 s on 16 vCPUs (Intel Xeon)."]}}